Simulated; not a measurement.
{"formula": "Ba2PdGa7", "space_group": "P-4m2", "property": "plasma frequency and Fermi velocity", "method": {"name": "r²SCAN", "program": "The DFT code and BoltzTraP2 26.3.1", "known_error": "In our tests on 28 metals, its plasma frequencies missed the measured ones by 13% in the median and were mostly too high, most of all in the magnets Fe and FeSn, at 1.7 and 2.6 times the measured."}, "notes": ["BoltzTraP2 interpolated the bands from 11625 irreducible k-points. The sums over the Fermi surface are at 300 K, without spin–orbit coupling. The plasma frequency is Drude's, unscreened. All electrons are taken to have one mean free path λ, which isn't calculated. Correlations that make electrons heavier are left out."], "values": {"plasma_frequency_eV": 4.02, "rms_fermi_velocity_1e5_m_per_s": 5.18, "resistivity_times_mean_free_path_1e-16_ohm_m2": 18.8, "lowest_plasma_frequency_eV": 3.2, "highest_plasma_frequency_eV": 4.37, "resistivity_times_mean_free_path_along_best_axis_1e-16_ohm_m2": 16.0, "resistivity_times_mean_free_path_along_worst_axis_1e-16_ohm_m2": 29.4}, "structure": {"cell": {"a": 4.538, "c": 10.712}, "sites": [["Ba", "2g", 0, 0.5, 0.2484], ["Pd", "1a", 0, 0, 0], ["Ga", "1b", 0.5, 0.5, 0], ["Ga", "1c", 0.5, 0.5, 0.5], ["Ga", "1d", 0, 0, 0.5], ["Ga", "2g", 0, 0.5, 0.6315], ["Ga", "2g", 0, 0.5, 0.882]], "relaxed_in": "r²SCAN", "starting_structure": "a calculated one from the Alexandria database"}, "ground_state": {"method": "r²SCAN", "program": "dft", "energy_above_hull_meV_per_atom": 22, "magnetic_order": "none"}, "notes_on_the_results": {"notes": ["The plasma frequency is 4.37 eV in the ab plane and 3.20 along c, with a root mean square of 4.02. On their own k-mesh, these sums have 0.51 states per eV and atom at the Fermi level.", "The resistivity times λ is 16.0 × 10⁻¹⁶ Ω m² in the ab plane and 29.4 along c, with a harmonic mean of 18.8."]}, "run_times": {"this_property": ["r²SCAN single point with band energies (10 atoms, 196 k-points, bands at 42 k-points): 27 s on 4 vCPUs (AMD EPYC).", "r²SCAN single point with band energies, 17 runs (10 atoms, 196 k-points): from 14 s (bands at 105 k-points) to 1.7 min (bands at 2,325 k-points) on 16 vCPUs (AMD EPYC), summing to 15 min.", "BoltzTraP2, band interpolation and Boltzmann transport, 5 runs (10 atoms, 4 bands): from 4 s (42 irreducible k-points) to 22 s (1,507 irreducible k-points) on 4 vCPUs (AMD EPYC), summing to 43 s.", "BoltzTraP2, band interpolation and Boltzmann transport, 2 runs (10 atoms, 4 bands): 1.8 min (4,158 irreducible k-points) and 12 min (11,625 irreducible k-points) on 32 vCPUs.", "Together these used 11 vCPU-hours."]}}